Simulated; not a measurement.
{"formula": "CsBrF", "space_group": "I4/mmm", "property": "electronic permittivity and Born charges", "method": {"name": "HSE06 perturbation theory, with the ions held, on the structure from r²SCAN+rVV10", "program": "dft", "known_error": "In our tests of HSE06 on 19 crystals without moments, the electronic permittivity was typically 2% from the measured one, and at worst 35% too low."}, "notes": ["Those differ slightly, which adds to the error of any difference between the runs, and can by itself fail a check.", "The indices and the reflectance, at normal incidence, hold well below the gap and above the vibrations, and the polarisability is by Clausius and Mossotti's relation. A single permittivity is a mean over directions, and the single index and the reflectance follow from the mean electronic permittivity. The principal indices are listed lowest first, and the birefringence is their spread.", "Tensors have x along a and y in the plane of a and b, and a Born tensor is that of the atom at its site's listed position, with a row for each direction of the field.", "The structure's stability wasn't tested in HSE06.", "The remaining notes are on the crystal's structure and ground state.", "The gap of a halide in r²SCAN+rVV10 is typically 25 to 35% too narrow, by our tests."], "caution": "Some of these results are doubtful; see the notes after them.", "values": {"electronic_permittivity": 2.73, "refractive_index": 1.65, "principal_refractive_indices": [1.522, 1.522, 1.89], "birefringence": 0.368, "reflectance_below_the_gap": 0.061, "electronic_polarisability_Å3_per_formula_unit": 7.81, "electronic_permittivity_tensor": [[2.32, 0, 0], [0, 2.32, 0], [0, 0, 3.57]], "born_charges_e": [{"site": "Cs", "mean": 1.43, "tensor": [[1.38, 0, 0], [0, 1.38, 0], [0, 0, 1.53]]}, {"site": "Br", "mean": 0.24, "tensor": [[-0.25, 0, 0], [0, -0.25, 0], [0, 0, 1.21]]}, {"site": "F", "mean": -1.66, "tensor": [[-1.12, 0, 0], [0, -1.12, 0], [0, 0, -2.74]]}]}, "structure": {"cell": {"a": 4.238, "c": 19.89}, "sites": [["Cs", "4e", 0, 0, 0.1697], ["Br", "4e", 0, 0, 0.44], ["F", "4e", 0, 0, 0.3158]], "relaxed_in": "r²SCAN+rVV10", "starting_structure": "a calculated one from the Materials Project"}, "ground_state": {"method": "r²SCAN+rVV10", "program": "dft", "energy_above_hull_meV_per_atom": 0, "magnetic_order": "none"}, "notes_on_the_results": {"notes": ["The field's k-mesh was a little too coarse. So HSE06's response is corrected by two thirds of the change that r²SCAN shows from that mesh to a converged one, since HSE06's electronic permittivity changed by about that share in our tests. Uncorrected, the mean electronic permittivity is 2.72."]}, "run_times": {"this_property": ["HSE06 single point (6 atoms, 25 k-points): 7 s on 16 vCPUs (AMD EPYC).", "HSE06 DFPT permittivity and Born charges with their ground state (6 atoms, 25 k-points): 3.9 min on 16 vCPUs (AMD EPYC).", "r²SCAN DFPT permittivity and Born charges with their ground state (6 atoms, 25 k-points): 19 s on 4 vCPUs (AMD EPYC).", "r²SCAN DFPT permittivity and Born charges with their ground state (6 atoms, 100 k-points, further k-points of its own for the field's response): 11 s on 4 vCPUs (AMD EPYC).", "Together these used 67 vCPU-minutes."]}}